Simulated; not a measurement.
{"formula": "RbCaBr3", "space_group": "Pnma", "property": "lattice thermal conductivity", "of": {"temperature_K": 300}, "method": {"name": "the phonons' Boltzmann equation with three-phonon, four-phonon and isotope scattering, and wave-like tunnelling between branches, on forces from r²SCAN+rVV10", "program": "The DFT code, phono3py 4.13 and FourPhonon 1.3, with our own scripts for the force constants", "known_error": "In our test of r²SCAN near 300 K on 7 crystals with such strongly damped phonons, it was typically a factor of 1.4 from the measured value, and mostly too low."}, "notes": ["The crystal is taken as perfectly ordered, and any mixing of its elements on one kind of site, as in a solid solution, would usually lower the conductivity, and greatly if their masses differ widely.", "The conductivity is a mean over directions, for the perfect lattice as it is at 0 K, whether or not that survives to this temperature.", "The force constants were fitted to the forces in 70 randomly displaced supercells, with Born charges found by perturbation theory with r²SCAN.", "The strongest bonds set the cubic forces' share, which says little of a loosely held atom.", "The carriers' medians are weighted by the heat that each mode carries, and that of the free path needn't be the product of the other two. These medians follow whichever modes still carry the heat, so more scattering can raise them.", "Branches are counted from the lowest at each wavevector.", "The phonons' mesh has 315 wavevectors, and a listed mode's share of the heat is that of all its equivalent wavevectors together. The modes nearest Γ also stand for the longer waves that the mesh misses, so their shares, and those of the lowest frequencies, depend on the mesh. The four-phonon rates are sampled at random, so the lifetime and share of a mode that is scattered mostly that way can be far off.", "Tunnelling between branches is in the conductivity, and is left out of the shares of the heat and of the medians.", "An element's sites are numbered in the order in which the structure lists them.", "Wavevectors q are in the reciprocal axes of the conventional cell.", "The remaining notes are on the crystal's structure and ground state.", "The gap of a halide in r²SCAN+rVV10 is typically 25 to 35% too narrow, by our tests."], "caution": "Some of these results are doubtful; see the notes after them.", "structure": {"cell": {"a": 8.028, "b": 11.119, "c": 7.648}, "sites": [["Rb", "4c", 0.0708, 0.25, 0.477], ["Ca", "4a", 0, 0, 0], ["Br", "4c", 0.4865, 0.25, 0.5843], ["Br", "8d", 0.1984, 0.5424, 0.6938]], "relaxed_in": "r²SCAN+rVV10", "starting_structure": "a calculated one from the Materials Cloud three-dimensional crystals database, as copied in the data set Massive Atomic Diversity"}, "values": {"conductivity_W_per_m_K": 0.65, "conductivity_by_axis_W_per_m_K": {"a": 0.69, "b": 0.69, "c": 0.58}, "isotopically_pure_conductivity_W_per_m_K": 0.66, "conductivity_in_100_nm_grains_W_per_m_K": 0.62, "conductivity_by_axis_within_one_100_nm_grain_W_per_m_K": {"a": 0.65, "b": 0.66, "c": 0.56}, "frequency_below_which_heat_is_carried_in_100_nm_grains_cm-1": {"50%": 102, "90%": 141}, "percent_of_heat_by_the_lowest_three_branches_in_100_nm_grains": 25, "lattice_thermal_diffusivity_mm2_per_s": 0.55, "isochoric_heat_capacity_MJ_per_m3_K": 1.18, "heat_carriers": {"median_free_path_nm": 2.9, "median_speed_km_per_s": 1.7, "median_lifetime_ps": 1.3, "percent_of_heat_capacity_that_carries_half_the_heat": 4.9}, "frequency_below_which_heat_is_carried_cm-1": {"50%": 101, "90%": 140}, "percent_of_heat_by_frequency_cm-1": {"0 to 20": 18, "20 to 40": 15, "40 to 60": 4, "60 to 80": 7, "80 to 100": 6, "100 to 120": 25, "120 to 140": 15, "140 to 160": 6, "over 160": 5}, "percent_of_heat_by_branch": {"1": 9, "2": 9, "3": 11, "4": 1, "5": 1, "6": 1, "7 to 60": 69}, "modes_that_carry_the_most_heat": [{"branch": 3, "at": "q = (1/7, 0, 0)", "equivalent_wavevectors": 2, "frequency_cm-1": 19, "speed_km_per_s": 3.0, "lifetime_ps": 15, "percent_of_heat": 2.3}, {"branch": 3, "at": "q = (1/7, 1/5, 0)", "equivalent_wavevectors": 4, "frequency_cm-1": 27, "speed_km_per_s": 2.9, "lifetime_ps": 7.2, "percent_of_heat": 1.7}, {"branch": 3, "at": "q = (0, 0, 1/9)", "equivalent_wavevectors": 2, "frequency_cm-1": 13, "speed_km_per_s": 2.5, "lifetime_ps": 18, "percent_of_heat": 1.3}, {"branch": 1, "at": "q = (1/7, 0, 0)", "equivalent_wavevectors": 2, "frequency_cm-1": 11, "speed_km_per_s": 1.8, "lifetime_ps": 24, "percent_of_heat": 1.2}, {"branch": 2, "at": "q = (0, 1/5, 0)", "equivalent_wavevectors": 2, "frequency_cm-1": 11, "speed_km_per_s": 1.7, "lifetime_ps": 22, "percent_of_heat": 1.2}, {"branch": 1, "at": "q = (1/7, 1/5, 1/9)", "equivalent_wavevectors": 8, "frequency_cm-1": 14, "speed_km_per_s": 1.5, "lifetime_ps": 11, "percent_of_heat": 1.1}, {"branch": 1, "at": "q = (1/7, 0, 1/9)", "equivalent_wavevectors": 4, "frequency_cm-1": 10, "speed_km_per_s": 1.4, "lifetime_ps": 20, "percent_of_heat": 1.1}, {"branch": 3, "at": "q = (0, 1/5, 1/9)", "equivalent_wavevectors": 4, "frequency_cm-1": 24, "speed_km_per_s": 2.8, "lifetime_ps": 4.4, "percent_of_heat": 1.0}], "heat_capacity_weighted_anharmonic_linewidth_percent_of_frequency": 6.9, "that_linewidth_without_four_phonon_scattering_percent": 4.2, "cubic_forces_at_classical_thermal_displacements_percent_of_harmonic": 28, "four_phonon_percent_of_heat_carrying_phonons_scattering": 21, "tunnelling_percent_of_conductivity": 31}, "ground_state": {"method": "r²SCAN+rVV10", "program": "dft", "energy_above_hull_meV_per_atom": 6, "magnetic_order": "none"}, "notes_on_the_results": {"notes": ["The conductivity would be 21% higher without four-phonon scattering, and 2% lower in the relaxation-time approximation.", "Our own correction for the longest sound waves, which phono3py's mesh samples poorly, gives 5% of the conductivity.", "The grains' walls are taken to scatter every phonon. The conductivity in grains includes 0.20 W/(m K) of tunnelling, which was calculated again with the walls' scattering added to the modes' widths. The values by axis within one grain include tunnelling.", "Tunnelling isn't calculated again for the mean values without four-phonon scattering and with one isotope of each element, but is held at 0.20 W/(m K).", "By the fitted force constants, the lowest optical mode at Γ is 32 cm⁻¹, with 70% of its kinetic energy on Br (68% on Br2) and 22% on Rb; and the lowest mode of the waves that double the cell, at q = (0, 1/2, 1/2), is 16 cm⁻¹, with 68% of its kinetic energy on Br (41% on Br1 and 27% on Br2) and 29% on Rb. Under 40 cm⁻¹ the fit can be off by tens of cm⁻¹, and can hide a weak instability. A mode can be low because its atoms are heavy, so these shares needn't show which atom is held most loosely.", "At 300 K its phonons are strongly damped. Heat then also shifts their frequencies, which is left out, and can change the value by a third or more.", "A separate calculation of its harmonic spectrum, by frozen waves, found no imaginary mode at its own wavevectors.", "The remaining notes are on the crystal's structure and ground state.", "The crystal lies 6 meV per atom above another structure of this formula, one built by analogy with a form of KCaBr₃, in space group Cmcm."]}, "run_times": {"this_property": ["Drawing of randomly displaced supercells: 1 s on 4 vCPUs (AMD EPYC).", "r²SCAN+rVV10 single point, 74 runs: from 8 s (60 atoms, 2 k-points) to 33 s (100 atoms, 4 k-points) on 16 vCPUs (AMD EPYC), summing to 19 min.", "r²SCAN DFPT permittivity and Born charges with their ground state (20 atoms, 18 k-points, further k-points of its own for the field's response): 18 s on 16 vCPUs (AMD EPYC).", "phono3py and FourPhonon, phonon Boltzmann transport with three-phonon scattering and randomly sampled four-phonon processes, after a fit of force constants to given forces (20 atoms, 315 three-phonon q-points): 4.9 min on 16 vCPUs (Intel Xeon).", "Together these used 6.5 vCPU-hours."]}}